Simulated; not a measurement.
{"formula": "Al3BN4", "space_group": "Cm", "property": "thermal expansion", "method": {"name": "harmonic phonons by finite displacements in r²SCAN", "program": "Our DFT code for the forces and phonopy 4.13 for the interpolation, with our own scripts for the force constants and sums", "known_error": "In our tests of r²SCAN, 11 of 136 crystals with a measured structure had an imaginary mode, and in 7 crystals whose lowest mode was at 20i to 73i cm⁻¹, VASP's lay within 9 cm⁻¹ of it."}, "notes": ["Wavevectors q are in the reciprocal axes of the conventional cell.", "The remaining notes are on the crystal's structure and ground state.", "The gap in r²SCAN is typically 20 to 30% too narrow, by our tests."], "caution": "Some of these results are doubtful; see the notes after them.", "values": {"mean_linear_expansion_at_300_K_1e-6_per_K": null}, "structure": {"cell": {"a": 10.835, "b": 2.993, "c": 5.17, "beta": 117.64}, "sites": [["Al", "2a", 0, 0, 0], ["Al", "2a", 0.2391, 0, 0.5791], ["Al", "2a", 0.4838, 0, 0.4781], ["B", "2a", 0.7332, 0, 0.0493], ["N", "2a", 0.0495, 0, 0.3857], ["N", "2a", 0.2869, 0, 0.2625], ["N", "2a", 0.5668, 0, 0.8904], ["N", "2a", 0.7998, 0, 0.8281]], "relaxed_in": "r²SCAN", "starting_structure": "an ordered model of a disordered alloy, made by putting other elements into a structure from the Materials Project or the Crystallography Open Database and relaxing it with the learned potential PET-OMat"}, "ground_state": {"method": "r²SCAN", "program": "our DFT code", "energy_above_hull_meV_per_atom": 259, "magnetic_order": "none"}, "notes_on_the_results": {"notes": ["No expansion was calculated, since the quasi-harmonic approximation needs every phonon to be real.", "There are imaginary modes at 6 of the 14 wavevectors that were calculated. The lowest calculated mode is 200i cm⁻¹ at q = (0, 0, 1/2). It has 45% of its kinetic energy on N, 40% on B and 15% on Al, and moves the atoms mostly along b. B moves furthest. So the crystal would distort at 0 K, unless zero-point motion prevents it. Heat can make such a structure stable, which harmonic phonons can't show."]}, "run_times": {"this_property": ["Our DFT code, r²SCAN single point, 131 runs: from 5 s (8 atoms, 128 k-points) to 12 s (16 atoms, 64 k-points) on 4 vCPUs (AMD EPYC), summing to 18 min.", "Our DFT code, r²SCAN single point, 152 runs (32 atoms, 32 k-points): 4 to 9 s each on 16 vCPUs (AMD EPYC), summing to 15 min.", "Our DFT code, r²SCAN DFPT permittivity and Born charges with their ground state (8 atoms, 135 k-points, further k-points of its own for the field's response): 7 s on 16 vCPUs (AMD EPYC).", "phonopy, phonon spectrum and thermal properties from given force constants (8 atoms): 5 s on 4 vCPUs (AMD EPYC).", "phonopy, phonon density of states from given force constants (8 atoms): 2 s on 4 vCPUs (Intel Xeon).", "Together these used 5.4 vCPU-hours."]}}